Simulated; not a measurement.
{"material": "amorphous Al₇₉P₂₁ oxide", "family": "silicate glasses and oxynitrides", "design": {"base": "Al", "second": "P", "second_percent": 21, "third": null, "third_percent": 0, "fourth": null, "fourth_percent": 0, "nitrogen": 0}, "nominal_atomic_percent": {"Al": 29.15, "O": 63.1, "P": 7.75}, "method": "One cell of this glass, which learned potentials quenched from the melt and DFT then relaxed. One cell's values scatter about the glass's. Springs kept the hot anions from pairing. So fast a quench leaves more disorder than a real glass has, and the composition may really crystallise or unmix. VASP then calculated the cells in r²SCAN+rVV10 at one k-point, without spin. A learned potential proposes how the ions follow a strain or a field, and directions in which it slides are pinned. That can leave one cell's modulus a fifth too high. The moduli are Voigt's averages, an upper bound. Neighbours are counted within 1.32 times the cation's usual distance to its three nearest anions, and their means are over the cations. The mean bond length averages each kind of bond's median. The formation energy is from the elements' crystals and molecules, with no correction. The electrons' responses are plain r²SCAN's. The spectrum is of independent electrons on a finer mesh, with the empty bands raised by HSE06's shift. Tauc's line is fitted where α is 30,000 to 200,000 per cm, and no gap is given where it ends well below the cells' lowest transitions. The index is at 633 nm, from ε∞ in a finite field, with that spectrum's dispersion.", "check_against_measurements": {"summary": "Against measurements on dense films and bulk glasses of oxides and oxynitrides, this method's mean error, and its root-mean-square error in a change, were: density 1% low and 5% (45 cases); Young's modulus 18% low and 21% (29 cases); index 1% high and 3% (34 cases); dielectric constant κ 3% low and 37% (76 cases); Tauc gap 13% low and 23% (31 cases, and 1 with no value). Over amorphous materials of all sorts, they were 1% high and 2% for 50 bond lengths, and 1% high and 13% for 53 coordination numbers. No formation energy or thermal conductivity was compared.", "properties": {"density": {"bar": "met", "least_change_taken_as_resolved": "12%"}, "Young's modulus": {"bar": "missed, with an error in a change of 21% (23% among films), against a bar of 11% and 64% for predicting no change", "least_change_taken_as_resolved": "26%"}, "refractive index": {"bar": "missed, with an error in a change of 4.1% among films, against a bar of 3.5% and 19% for predicting no change", "least_change_taken_as_resolved": "7%"}, "dielectric constant κ": {"bar": "missed, with an error in a change of 37% (45% among films), against a bar of 15% and 90% for predicting no change", "least_change_taken_as_resolved": "57%"}, "Tauc gap": {"bar": "missed, with an error in a change of 23%, against a bar of 9% and 39% for predicting no change", "least_change_taken_as_resolved": "26%"}, "mean bond length": {"bar": "missed, with an error in a change of 2.7% among films, against a bar of 2% and 22% for predicting no change", "least_change_taken_as_resolved": "4%"}, "mean coordination number": {"bar": "missed, with an error in a change of 13% (15% among films), against a bar of 10% and 69% for predicting no change", "least_change_taken_as_resolved": "17%"}}}, "atoms_in_the_cell": {"Al": 30, "O": 65, "P": 8}, "density_g_per_cm3": 2.903, "youngs_modulus_gpa": 124.55, "mean_coordination": 4.474, "mean_bond_length_angstrom": 1.748, "formation_energy_ev_per_atom": -3.038, "static_dielectric_constant": 6.68, "refractive_index": 1.602, "tauc_gap_ev": 6.264, "bulk_modulus_gpa": 82.423, "shear_modulus_gpa": 49.894, "electronic_dielectric_constant": 2.534, "hse06_gap_between_levels_at_gamma_ev": 5.501, "failures": [], "structure_from_the_learned_potential": {"cubic_cell_side_angstrom": 10.61, "positions_angstrom": {"Al": [[1.853, 7.742, 2.827], [5.929, 5.533, 8.863], [10.019, 3.256, 9.864], [5.854, 2.987, 4.823], [1.352, 2.698, 1.649], [3.632, 5.945, 4.712], [0.296, 5.268, 5.515], [8.794, 5.544, 7.99], [7.394, 8.511, 5.336], [10.229, 10.531, 8.844], [4.494, 3.11, 7.354], [5.689, 5.929, 1.239], [7.901, 5.464, 3.703], [8.197, 4.819, 0.555], [10.078, 8.074, 6.955], [1.994, 3.758, 9.161], [7.777, 8.656, 8.022], [6.528, 5.784, 5.865], [1.859, 10.287, 0.475], [0.785, 10.205, 2.996], [3.362, 0.962, 9.327], [10.234, 2.904, 6.878], [5.21, 0.373, 1.068], [2.262, 9.064, 8.072], [5.013, 0.015, 6.995], [7.981, 1.636, 10.345], [4.553, 7.759, 7.143], [1.855, 8.168, 5.402], [4.949, 3.098, 10.314], [2.398, 3.462, 5.792]], "O": [[5.202, 2.976, 3.145], [9.752, 5.478, 3.852], [9.056, 4.802, 9.516], [0.435, 7.049, 5.918], [4.769, 10.425, 5.254], [2.158, 5.156, 5.151], [8.561, 9.973, 8.8], [4.537, 6.666, 8.663], [5.947, 1.816, 0.357], [4.293, 3.575, 5.562], [1.94, 9.92, 6.141], [2.495, 5.454, 9.581], [8.372, 0.434, 0.964], [6.832, 7.91, 9.47], [6.756, 0.378, 7.068], [1.902, 9.091, 1.748], [5.059, 0.133, 2.786], [6.925, 4.429, 4.785], [6.542, 1.372, 4.436], [9.681, 1.539, 9.492], [2.577, 7.979, 9.579], [4.874, 6.357, 5.91], [0.607, 3.452, 5.542], [0.977, 3.408, 0.107], [0.443, 9.07, 8.002], [8.428, 8.576, 0.682], [0.94, 8.719, 3.985], [8.757, 8.978, 6.252], [8.619, 2.129, 6.719], [2.851, 3.295, 2.416], [4.1, 6.644, 0.499], [2.804, 3.633, 7.546], [4.328, 1.375, 7.905], [4.753, 4.244, 1.08], [0.38, 1.118, 6.91], [3.658, 0.162, 0.288], [8.975, 7.256, 8.041], [6.304, 7.597, 1.37], [9.632, 5.598, 1.364], [8.587, 3.102, 0.54], [9.795, 9.692, 2.419], [1.281, 0.933, 1.721], [4.151, 9.42, 7.914], [7.024, 5.54, 7.522], [1.172, 6.152, 2.457], [7.472, 6.84, 4.765], [0.397, 3.473, 8.365], [3.271, 2.61, 9.969], [4.31, 5.323, 3.138], [0.637, 0.657, 4.412], [6.22, 2.737, 6.669], [1.865, 0.031, 9.224], [5.162, 3.968, 8.8], [0.298, 3.758, 2.606], [9.546, 4.812, 6.622], [7.205, 2.122, 8.811], [6.642, 5.399, 10.415], [2.791, 7.731, 6.851], [6.221, 9.809, 0.281], [3.037, 7.486, 4.128], [6.325, 8.319, 6.828], [7.184, 5.248, 2.144], [6.782, 9.521, 4.076], [2.526, 1.66, 5.649], [10.515, 9.885, 0.046]], "P": [[3.34, 6.687, 9.79], [6.885, 8.465, 0.279], [7.289, 1.797, 7.338], [4.221, 3.9, 2.511], [10.567, 5.227, 2.485], [9.298, 9.862, 1.014], [1.341, 0.704, 5.766], [5.794, 0.082, 4.125]]}}, "structure_relaxed_by_dft": {"cubic_cell_side_angstrom": 10.626, "positions_angstrom": {"Al": [[1.847, 7.767, 2.835], [5.94, 5.531, 8.874], [10.034, 3.256, 9.874], [5.866, 2.995, 4.833], [1.359, 2.712, 1.649], [3.628, 5.969, 4.711], [0.297, 5.275, 5.523], [8.805, 5.544, 7.998], [7.408, 8.52, 5.346], [10.237, 10.542, 8.858], [4.501, 3.11, 7.37], [5.711, 5.935, 1.236], [7.916, 5.474, 3.712], [8.211, 4.826, 0.552], [10.095, 8.078, 6.98], [1.993, 3.768, 9.172], [7.788, 8.66, 8.035], [6.533, 5.79, 5.873], [1.858, 10.313, 0.485], [0.777, 10.223, 3.002], [3.368, 0.969, 9.346], [10.245, 2.91, 6.887], [5.218, 0.372, 1.072], [2.268, 9.075, 8.092], [5.02, 0.009, 7.009], [7.992, 1.65, 10.363], [4.559, 7.768, 7.149], [1.847, 8.19, 5.415], [4.953, 3.104, 10.334], [2.407, 3.474, 5.81]], "O": [[5.209, 2.988, 3.158], [9.767, 5.481, 3.857], [9.068, 4.802, 9.525], [0.438, 7.058, 5.938], [4.781, 10.442, 5.265], [2.162, 5.167, 5.16], [8.574, 9.977, 8.808], [4.545, 6.661, 8.662], [5.949, 1.818, 0.357], [4.302, 3.572, 5.582], [1.945, 9.941, 6.147], [2.501, 5.459, 9.596], [8.371, 0.435, 0.949], [6.845, 7.923, 9.484], [6.761, 0.381, 7.084], [1.885, 9.112, 1.753], [5.088, 0.137, 2.793], [6.936, 4.436, 4.793], [6.545, 1.378, 4.453], [9.692, 1.539, 9.501], [2.592, 7.977, 9.584], [4.88, 6.372, 5.906], [0.615, 3.46, 5.557], [0.978, 3.412, 0.102], [0.448, 9.086, 8.015], [8.437, 8.605, 0.672], [0.923, 8.733, 3.994], [8.77, 8.971, 6.271], [8.632, 2.125, 6.747], [2.872, 3.289, 2.39], [4.12, 6.643, 0.481], [2.81, 3.634, 7.562], [4.331, 1.371, 7.916], [4.778, 4.25, 1.086], [0.382, 1.121, 6.908], [3.658, 0.173, 0.298], [8.99, 7.256, 8.062], [6.327, 7.6, 1.36], [9.654, 5.589, 1.36], [8.604, 3.107, 0.539], [9.803, 9.724, 2.411], [1.274, 0.944, 1.725], [4.159, 9.426, 7.925], [7.033, 5.553, 7.531], [1.158, 6.18, 2.472], [7.481, 6.847, 4.777], [0.398, 3.472, 8.374], [3.275, 2.618, 9.98], [4.295, 5.324, 3.146], [0.646, 0.653, 4.418], [6.236, 2.741, 6.685], [1.874, 0.026, 9.246], [5.171, 3.967, 8.816], [0.322, 3.778, 2.611], [9.559, 4.815, 6.629], [7.215, 2.115, 8.828], [6.658, 5.404, 10.425], [2.793, 7.747, 6.858], [6.215, 9.813, 0.288], [3.032, 7.511, 4.134], [6.334, 8.327, 6.84], [7.203, 5.258, 2.146], [6.797, 9.543, 4.097], [2.526, 1.669, 5.656], [10.523, 9.91, 0.042]], "P": [[3.354, 6.686, 9.793], [6.894, 8.479, 0.274], [7.298, 1.797, 7.355], [4.232, 3.906, 2.512], [10.583, 5.239, 2.489], [9.305, 9.888, 1.006], [1.347, 0.709, 5.77], [5.808, 0.086, 4.138]]}}, "run_times": ["melt and quench on the learned potential PET-MAD-S 1.6 (with VASP's single points, to correct its pressure), 6 runs (103 atoms): 6,043 to 7,873 s each on 4 vCPUs (AMD EPYC).", "r²SCAN+rVV10 relaxation in VASP, 6 runs (103 atoms): 193 to 383 s each on 16 vCPUs (AMD EPYC, Intel Xeon).", "r²SCAN response to a field in VASP, 4 runs (103 atoms): 509 to 1,897 s each on 16 vCPUs (AMD EPYC).", "r²SCAN response to a field in VASP (again, by damped steps, as the Born charges had missed their sum rule) (103 atoms): 1,474 s on 16 vCPUs (AMD EPYC).", "r²SCAN+rVV10 force constants in VASP, 4 runs (103 atoms): 351 to 609 s each on 16 vCPUs (AMD EPYC, Intel Xeon).", "r²SCAN+rVV10 elastic constants in VASP, 6 runs (103 atoms): 583 to 1,097 s each on 16 vCPUs (AMD EPYC, Intel Xeon).", "HSE06 levels in VASP, 4 runs (103 atoms): 101 to 181 s each on 16 vCPUs (AMD EPYC).", "r²SCAN optical spectrum in VASP, 4 runs (103 atoms): 392 to 612 s each on 16 vCPUs (AMD EPYC)."]}